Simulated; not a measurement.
{"formula": "MgTi3O6", "space_group": "R-3", "property": "orbital make-up of the electronic states", "method": {"name": "r²SCAN+U (U = 1.4 eV on Ti), with Löwdin's projections of the states", "program": "our DFT code", "known_error": "In our tests on eleven compounds of Cr to Ni, VASP's U, which acts on other orbitals than our DFT code's, gave the d states 1 to 9 points more of the valence edge, in one made the lowest empty state another band's, and moved the d states' centre up by up to 0.4 eV and the anion's p down by up to 0.6 in the five where those were compared, while another choice of orbitals often changes a share by 10 to 60% of itself."}, "notes": ["Our DFT code projects the states on free atoms' orbitals, made orthogonal by Löwdin's method, and our own script averages over energy, so counts and shares are approximate.", "A shell's centre is the mean energy of the middle 80% of its filled states, over all its element's atoms, and its marks are the means around their 10% and 90% points. Its count includes its share of the bonds, so a formally empty shell has one too.", "What a shell has below the lowest energy that is counted, as in the 2s bands of N, O and F, is left out, so its count can be short.", "Energies are from the valence-band top, and states are counted down to −12 eV. A shell may have gaps between its marks, so its centre is a mean and needn't be a level. Weight in a distant band can pull a mark far out, and the centre too.", "The U lowers the filled states of the shell that it acts on and raises the empty ones, so these figures depend on its size.", "The shares of the highest filled and the lowest empty state are means over any states that are degenerate with them. Those within 0.3 eV can differ, since a flatter band nearby can outweigh that state.", "The rest of the states lies in shells that aren't named, such as most elements' outer s, or in no orbital, as between the atoms. Most metals' empty p shells aren't projected on, so their neighbours' counts and shares take in part of that weight.", "The remaining notes are on the crystal's structure and ground state.", "r²SCAN+U can choose the wrong magnetic order, or give one to a crystal that really has none.", "A U can give moments to a compound with one d electron that really has none, as it does the metal SrVO₃, and VO₂, whose ions really pair."], "structure": {"cell": {"a": 5.225, "c": 13.781}, "sites": [["Mg", "3a", 0, 0, 0], ["Ti", "3b", 0, 0, 0.5], ["Ti", "6c", 0, 0, 0.3106], ["O", "18f", -0.003, 0.303, 0.4094]], "relaxed_in": "r²SCAN+U (U = 1.4 eV on Ti)", "starting_structure": "a calculated one from the Alexandria database"}, "values": {"filled_shells": {"Ti 3d": {"electrons_per_atom": 2.0, "centre_eV": -4.38, "lower_mark_eV": -6.8, "upper_mark_eV": -0.1}, "O 2p": {"electrons_per_atom": 5.1, "centre_eV": -5.0, "lower_mark_eV": -6.7, "upper_mark_eV": -3.5}}, "shares_within_0.3_eV_of_the_valence_band_top_percent": {"Ti 3d": 78, "O 2p": 20, "the rest": 2}, "shares_within_0.3_eV_of_the_conduction_band_bottom_percent": {"Ti 3d": 90, "O 2p": 7, "the rest": 3}, "shares_of_the_highest_filled_state_percent": {"Ti 3d": 80, "O 2p": 17, "the rest": 4}, "shares_of_the_lowest_empty_state_percent": {"Ti 3d": 92, "O 2p": 6, "the rest": 2}}, "ground_state": {"method": "r²SCAN+U", "program": "our DFT code", "energy_above_hull_meV_per_atom": 79, "magnetic_order": "antiferromagnetic"}, "notes_on_the_results": {"notes": ["The remaining notes are on the crystal's structure and ground state.", "Another structure of this formula, one from the Materials Project in space group Cm, lies 30 meV per atom below the crystal."]}, "run_times": {"this_property": ["Our DFT code, r²SCAN+U single point with density of states (20 atoms, 6×6×6 k-mesh, 13×13×13 k-mesh for the density of states, spin-polarised): 2.1 min on 16 vCPUs (AMD EPYC)."]}}